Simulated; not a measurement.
{"formula": "CaSiO3", "space_group": "P-1", "property": "point defect", "of": {"defect": "Cl on O's site", "site": ["O", "2i", 0.2358, 0.6328, 0.5199]}, "method": {"name": "r²SCAN supercell at one k-point, searched from several starting structures in PBEsol, relaxed in VASP, given its energies by single points in our DFT code, corrected for its size, and set against HSE06's band edges", "program": "VASP 6.6.1 for the supercells' structures, with our DFT code for their energies, our DFT code for the band edges and the permittivity, and pydefect 0.10.1 for the correction", "known_error": "Twenty donors' levels were 0.15 eV from measured ones on average, but the seven deeper than 0.1 eV were 0.4 off and the worst 1.4; formation energies were 0.5 eV off for Schottky and Frenkel pairs, nearly all in halides, and a like calculation of neutral oxygen vacancies was 0.8 eV off. All those tests but the oxygen vacancies' had VASP's energies for the supercells, and not our DFT code's. The cells weren't relaxed again in our DFT code, which would usually change the energies only slightly. A capture's relaxation and emission peak are more sensitive to that."}, "notes": ["The remaining notes are on the crystal's structure and ground state.", "The gap in r²SCAN is typically 20 to 30% too narrow, by our tests."], "caution": "Some of these results are doubtful; see the notes after them.", "values": {"host_band_gap_eV": 6.66, "stable_charges": [1, -1], "transition_levels": [{"charges": "+1/-1", "above_valence_band_eV": 4.93, "below_conduction_band_eV": 1.73}], "formation_energy_with_fermi_level_at_valence_band_top_eV": {"+1": -1.79, "0": 3.29, "-1": 8.07, "-2": 15.09, "-3": null}, "formation_energy_with_fermi_level_in_mid_gap_eV": 1.54, "growth_for_these_energies": {"favours_the_defect": "most", "chemical_potentials_from_elements_at_0_K_eV": {"Cl": -2.73, "O": -4.53}, "in_equilibrium_with": ["elemental Si", "solid SiO₂ from the Materials Project", "solid Ca₂SiO₃Cl₂ from the Materials Project"]}, "capture_of_a_carrier": {"charge_before": -1, "captures": "hole", "zero_phonon_line_eV": 4.79, "relaxation_energy_eV": 1.75, "mean_phonon_energy_meV": null, "huang_rhys_factor": null, "classical_barrier_to_nonradiative_capture_eV": null, "emission_peak_if_radiative_eV": 3.03, "emission_width_at_300_K_eV": 0.84}}, "structure": {"cell": {"a": 7.075, "b": 7.32, "c": 7.925, "alpha": 103.42, "beta": 95.33, "gamma": 90.05}, "sites": [["Ca", "2i", 0.0289, 0.2509, 0.0054], ["Ca", "2i", 0.2602, 0.9235, 0.6996], ["Ca", "2i", 0.2633, 0.4293, 0.7039], ["Si", "2i", 0.2302, 0.5462, 0.3152], ["Si", "2i", 0.2308, 0.1119, 0.3149], ["Si", "2i", 0.4434, 0.7763, 0.103], ["O", "2i", 0.0346, 0.5634, 0.1983], ["O", "2i", 0.0357, 0.036, 0.1963], ["O", "2i", 0.2348, 0.1266, 0.5183], ["O", "2i", 0.2358, 0.6328, 0.5199], ["O", "2i", 0.2724, 0.3208, 0.2801], ["O", "2i", 0.2998, 0.731, 0.9288], ["O", "2i", 0.3298, 0.2267, 0.9021], ["O", "2i", 0.4063, 0.6293, 0.2296], ["O", "2i", 0.4075, 0.9877, 0.2273]], "relaxed_in": "r²SCAN", "starting_structure": "a measured one from the Crystallography Open Database"}, "ground_state": {"method": "r²SCAN", "program": "our DFT code", "energy_above_hull_meV_per_atom": 0, "magnetic_order": "none"}, "notes_on_the_results": {"notes": ["Charges from +1 to −3 were calculated, in a supercell of 60 atoms whose images lie 9.5 Å apart. There, at one mean-value k-point, away from Γ, VASP relaxed 20 defect structures with PBEsol, and then, with r²SCAN, the best at each charge that the defect held. A relaxation stops, often at its first step in the second functional, once it is predicted to gain under 4 meV more in the first or 8 meV in the second, and that gain is counted. One that runs out of steps may have up to 50 meV left. The size correction (after Kumagai and Oba) uses a static permittivity of 6.8 to 7.3 by axis. Of three sites it is on the one that is lowest at a charge of +1, by 0.19 and 1.00 eV in PBEsol. Its other charges were started only there, and on another site its levels may differ. Of the nine sites that O has, only three were calculated.", "Aligned by the mean electrostatic potential, HSE06's valence-band top lies 0.80 eV below r²SCAN's, and its conduction-band bottom 0.30 eV above r²SCAN's, whose gap is 5.56 eV with the supercell's settings. Unless it is said below, a deep level stays put while those edges move, so its depth changes by that edge's shift.", "The formation energies and levels are from single points in our DFT code with r²SCAN, at the same k-point, on the structures that VASP relaxed: the perfect cell's and the defect's at charges of +1, 0, −1, −2 and −3. The elements' energies are our DFT code's too, as the chemical potentials are. The structures, the spins, the orbitals that decide which states count and the relaxation that follows a capture are VASP's. So are r²SCAN's own gap and band edges above, and the energy by which the perfect crystal traps a carrier, which therefore compares only roughly with the energies here.", "The level (+1/−1) takes more than one electron at once (negative U), and there the charge 0 lies 0.15 eV higher.", "At a charge of +1, it has 1 Si at 2.11 Å and 2 Ca at 2.57 to 2.69 Å, where O had 1 Si at 1.60 Å and 2 Ca at 2.27 to 2.31 Å, and lies 0.7 Å off the site. At a charge of −1, it has 3 Ca at 2.60 to 2.81 Å, 3 Si at 2.64 to 2.92 Å and 7 O at 2.65 to 3.05 Å, where O had 1 Si at 1.60 Å, 2 Ca at 2.27 to 2.31 Å and 2 O at 2.64 to 2.69 Å, and lies 1.7 Å off the site.", "At a charge of −3 it or the atoms near it can rearrange, but the best such structure that was found didn't come out stable: it has 3 Ca at 2.59 to 2.69 Å, 3 Si at 2.59 to 2.82 Å and 6 O at 2.77 to 2.94 Å, where O had 1 Si at 1.60 Å, 2 Ca at 2.27 to 2.31 Å and 1 O at 2.74 Å, and lies 1.5 Å off the site, and one Si atom has moved 1.1 Å towards the defect's site.", "At a charge of −1 the defect can capture a hole from the valence-band top, which frees 4.79 eV. The atoms then rearrange, by 17.9 amu^½ Å in mass-weighted distance, and give 1.75 eV to phonons, so the emission peaks at 3.03 eV. Of that relaxation, 0.46 eV is the correction for the cell's size, mostly for the ions' polarisation beyond it. The motion and its forces are only those within the cell. An atom moves by 1.5 Å or more, so that distance is too long if a like site lies nearer. By the forces that set off that motion, the phonons' mean energy is 58 meV, and so the Huang–Rhys factor is 30. That makes the band 0.75 eV wide at half its height in the cold, and 0.84 eV at 300 K. The two states' parabolas cross 1.3 eV up, which is the classical barrier to capture without light. Any error in HSE06's gap passes into these energies. This capture is at the level (0/−1), 4.79 eV above the valence-band top and 1.88 eV below the conduction-band bottom. That isn't among the levels above, since the state at a charge of 0 misses being stable by 0.15 eV where it comes nearest. In that state, with one unpaired electron and 66% of the atoms' spin on one Si and one Cl, it has 1 Si at 2.46 Å, 3 Ca at 2.60 to 2.83 Å and 3 O at 2.83 to 2.98 Å, where O had 1 Si at 1.60 Å, 2 Ca at 2.27 to 2.31 Å and 1 O at 2.74 Å, and lies 1.2 Å off the site. One pair of parabolas doesn't describe so long a move, so the phonons' energy, the Huang–Rhys factor and the barrier can't be trusted. The hole is taken from its band's edge, though by this method it first traps itself in this crystal, by 1.13 eV, which would lower the zero-phonon line by as much. In our tests in GaN, this method's emission peaks were 0.15 to 0.9 eV too low.", "Cl₂ and O₂ are taken as no richer than at 1000 K and 1 bar, and all else is at 0 K. With the Fermi level less than 1.79 eV above the valence-band top its energy is below zero, so it would form until it had pushed the Fermi level back. The supercell's shape and volume were held, and the strain around this Cl reaches its images, so the formation energies may be too high or too low.", "Only the nearest neighbours are listed, so longer bonds may be left out. HSE06 often makes so wide a gap too narrow, by a few tenths of an eV or, in the widest, by over 2 eV, so levels may lie further from one edge or both than is given, and one just inside the true gap may be missed. The edges' error also passes into the formation energies of charged states, and of those with a shallow or localised carrier.", "At one or more charges, the potentials at the distant atoms, on which the correction for the supercell's size is aligned, disagree among themselves. So that correction is unusually uncertain there, and the values that it's likeliest to spoil aren't given."]}, "run_times": {"this_property": ["Our DFT code, r²SCAN single point, 7 runs: from 12 s (60 atoms, 1 k-point) to 59 s (60 atoms, 1 k-point, spin-polarised, charged cell) on 4 vCPUs, summing to 3.5 min.", "Our DFT code, HSE06 single point with band energies (30 atoms, 18 k-points, bands at 1 k-point): 2.3 min on 16 vCPUs (AMD EPYC).", "Our DFT code, r²SCAN single point with band energies (30 atoms, 48 k-points, bands at 4 k-points): 10 s on 16 vCPUs (AMD EPYC).", "Our DFT code, r²SCAN DFPT Γ-point phonons, permittivity and Born charges with their ground state (30 atoms, 24 k-points, further k-points of its own for the field's response): 79 s on 16 vCPUs (Intel Xeon).", "pydefect, finite-size charge corrections, 22 runs: 2 to 6 s each on 4 vCPUs, summing to 58 s.", "Its runs, timed or not, include those on the perfect crystal, and any on an element, but not those behind its hull of competing phases."]}}